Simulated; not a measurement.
{"property": "adsorption energy beyond DFT", "adsorbate": "NH3", "adsorbate_name": "ammonia", "adsorbate_formula": "H3N", "surface": "a free monolayer of h-BN", "series": ["Adsorption of the hydrides of C, N, O and F on a free monolayer of h-BN, changing the element", "Adsorption of the hydrides of group 15 on a free monolayer of h-BN, changing the element", "Adsorption of NHx on a free monolayer of h-BN, changing the number of H", "Adsorption of NH3 on layered materials, changing the material"], "definition": "The energy of the slab with one adsorbate, less those of the relaxed clean slab and the free adsorbate, so that a negative one means binding. It has no zero-point, thermal or spin–orbit term.", "slab": "The sheet has the bulk crystal's lattice, and one atom is held so that it can't drift. Its cell has 25 B and 25 N, and one adsorbate on one side, which is 0.74 per nm².", "structures": "A value beyond DFT is from single points on r²SCAN+rVV10's lattice and structures, and not at its own minimum. The structure with the adsorbate is the lowest found in which it stays whole, from poses that learned potentials proposed. No atom of it is within bonding distance of the surface, and it has no ordinary hydrogen bond.", "methods": {"RPA": "Exact exchange and the RPA's correlation on PBEsol's orbitals, with PAW, cutoffs of 570 eV for the orbitals and 200 eV for the response, and the DFT code's own corrections for that cutoff and for the mesh. It takes the whole slab, without spin, in a cell 16 Å high, with the Γ point, and the free adsorbate in a box. rSE adds renormalised single excitations.", "CCSD(T)-corrected": "The slab's value in RPA+rSE, plus CCSD(T)'s less RPA+rSE's on the slab's atoms that lie round the adsorbate, which are cut alike from the clean slab. With H on their 14 cut bonds they make the cluster H14B13N11. CCSD(T) is MP2, extrapolated from triple- and quadruple-zeta sets with half of the counterpoise correction, plus its difference from MP2 in the smaller set, with frozen cores, frozen natural orbitals and a tolerance of 1 meV. The sets are correlation-consistent, with diffuse functions on N. The cluster's RPA is extrapolated like its MP2, and its functionals take the larger set.", "the functionals": "Plane-wave PAW DFT, with a dipole correction and Gaussian smearing of 0.01 eV, extrapolated to none. r²SCAN+rVV10 relaxed the slabs at a cutoff of 570 eV with the Γ point. rev-vdW-DF2, RPBE-D3, HSE06-D3 and ωB97M-V are self-consistent single points on those structures, at 510 eV (570 for ωB97M-V). D3 is the dftd3 library's, with zero damping for RPBE and Becke–Johnson damping for HSE06. The free adsorbate is in a box, at Γ. The DFT code's cutoffs are the middle of a smooth edge, and its single points have its search for lower electronic states. The slab's runs have no spin, and that with the adsorbate was tested for a magnetic state."}, "known_errors": {"beyond DFT": "This sort of face and adsorbate is unchecked against measurements. In tests of convergence alone, a finer mesh or a higher response cutoff moved the RPA by 0.01 eV (1%) on average. A larger cluster moved the corrected value by 0.01 eV (1%). It also keeps the difference between RPA+rSE in plane waves and in Gaussians, which was 0.02 eV (2%) on average and 0.09 eV at most.", "the functionals": "Against 9 measured energies of hydrocarbons, N₂ and CO on graphite or graphene, r²SCAN+rVV10 passed our check. It missed them by 0.01 eV on average (3% of their mean), and changes between like cases by 0.02 eV (7%). The other methods' errors in the energies were 6% in rev-vdW-DF2 and 6% in RPBE-D3. No other layered crystal was checked, so this case counts as unchecked. In 76 adsorptions of molecules on silicon and, less often, its oxide and nitride, mostly weak ones, the mean differences from our values corrected to CCSD(T) were 8% (0.05 eV) for r²SCAN+rVV10, 10% for rev-vdW-DF2, 12% for ωB97M-V, 15% for RPBE-D3 and 17% for HSE06-D3. In 70 random cases, two searches that were at least as thorough as this one differed by over 0.05 eV in five (by up to 1.2 eV, or about 50%), and in a sixth only one of them found a minimum with the molecule whole. So a lower structure is missed in a few per cent or more. In 25 cases, 1.3 to 2 times the area moved the energy by 0.02 eV on average (1%), and 0.19 at most. In 27 cases on nine crystalline faces, a slab half as thick again moved it by 0.01 eV on average (1%) and 0.08 at most, but on rutile TiO₂(110) the thickness moved it by up to 0.3 eV (12%)."}, "adsorption_energy_eV": {"CCSD(T)-corrected": -0.12, "RPA+rSE": -0.13, "RPA": -0.1, "r²SCAN+rVV10": -0.15, "rev-vdW-DF2": -0.13, "RPBE-D3": -0.13, "HSE06-D3": -0.13, "ωB97M-V": -0.15}, "agreement": "All the methods agree on the sign.", "parts_of_RPA+rSE_eV": {"without_correlation": 0.13, "RPA_correlation": -0.23, "single_excitations": -0.03}, "the_cluster": {"adsorption_energy_on_it_alone_eV": {"r²SCAN+rVV10": -0.15, "ωB97M-V": -0.15, "Hartree–Fock": 0.07, "MP2": -0.13, "RPA": -0.09, "RPA+rSE": -0.13, "CCSD(T)": -0.12}, "the_slab's_CCSD(T)_value_with_r²SCAN+rVV10_in_place_of_RPA+rSE_eV": -0.12, "whole_counterpoise_correction_of_extrapolated_MP2_eV": 0.0, "largest_T1_diagnostic": 0.014, "structure": {"about": "In Å, with z along the outward normal. The cluster's last 14 H are its caps.", "adsorbate": ["N 0.00 0.00 0.00", "H -0.91 0.30 -0.32", "H -0.08 -0.13 1.00", "H 0.62 0.79 -0.15"], "cluster": ["B -1.03 1.62 -3.06", "B -2.28 3.78 -3.05", "B 1.47 -2.71 -3.06", "B 0.22 -0.55 -3.06", "B 1.47 1.62 -3.06", "B 0.22 3.78 -3.05", "B 2.72 -0.55 -3.06", "B 3.97 1.62 -3.05", "B 2.72 3.78 -3.05", "B -3.53 1.62 -3.04", "B 0.22 -4.88 -3.05", "B -1.03 -2.71 -3.06", "B -2.28 -0.55 -3.06", "N 0.22 0.90 -3.07", "N -1.03 3.06 -3.05", "N 1.47 -1.27 -3.07", "N 2.72 0.90 -3.05", "N 1.47 3.06 -3.05", "N 3.97 3.06 -3.04", "N -3.53 -1.27 -3.05", "N -2.28 0.90 -3.04", "N -3.53 3.06 -3.04", "N 0.22 -3.44 -3.06", "N -1.03 -1.27 -3.07", "H -2.28 4.97 -3.04", "H 2.50 -3.31 -3.05", "H 0.22 4.97 -3.05", "H 3.75 -1.14 -3.05", "H 5.00 1.02 -3.04", "H 2.72 4.97 -3.05", "H -4.56 1.02 -3.04", "H -0.81 -5.47 -3.05", "H 1.25 -5.47 -3.04", "H -2.06 -3.31 -3.05", "H 4.84 3.57 -3.04", "H -3.53 -2.28 -3.05", "H -4.41 -0.76 -3.05", "H -4.41 3.57 -3.04"]}}, "run_times": ["r²SCAN+rVV10 and ωB97M-V on capped clusters or the free adsorbate, in a quadruple-zeta basis, in the DFT code (42 atoms): 9 s on one H200.", "r²SCAN+rVV10 and ωB97M-V on capped clusters or the free adsorbate, in a quadruple-zeta basis, in the DFT code (4 atoms): 3 s on 16 vCPUs (AMD EPYC).", "MP2 on capped clusters or the adsorbate, in triple- and quadruple-zeta bases, in the DFT code (42 atoms): 162 s on one H200.", "MP2 on capped clusters or the adsorbate, in triple- and quadruple-zeta bases, in the DFT code (4 atoms): 3 s on 16 vCPUs (AMD EPYC).", "the RPA on PBEsol's orbitals, for capped clusters or the adsorbate, in triple- and quadruple-zeta bases, in the DFT code (38 atoms): 136 s on one H200.", "the RPA on PBEsol's orbitals, for capped clusters or the adsorbate, in triple- and quadruple-zeta bases, in the DFT code (4 atoms): 3 s on 16 vCPUs (AMD EPYC).", "CCSD(T) on capped clusters or the free adsorbate, in a triple-zeta basis, in the DFT code (42 atoms): 36 s on one H200.", "CCSD(T) on capped clusters or the free adsorbate, in a triple-zeta basis, in the DFT code (4 atoms): 3 s on 16 vCPUs (AMD EPYC).", "the RPA on PBEsol's orbitals, in the DFT code, 2 runs (50 to 54 atoms): 29 to 31 s each on one H200.", "the RPA on PBEsol's orbitals, for the free adsorbate, in the DFT code (4 atoms): 13 s on one H100."]}